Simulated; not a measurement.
{"formula": "Bi2MnF11", "space_group": "C2/c", "property": "magnetic moments under pressure", "method": {"name": "r²SCAN+U (U = 1.7 eV on Mn), from cells of slightly less and more volume with the shape and atoms relaxed, at 0 K", "program": "dft", "known_error": "In our tests of r²SCAN on three strongly magnetic metals, the net moment's fall with pressure was within 12% of the measured one in two of them, but three times too small in YFe₂, and in 29 crystals whose d ln m/d ln V was 1 or more, another meta-GGA found no magnetic order in half, and typically differed by a factor of two in the rest."}, "notes": ["The values leave out spin–orbit coupling.", "The remaining notes are on the crystal's structure and ground state.", "r²SCAN+U can choose the wrong magnetic order, or give one to a crystal that really has none."], "caution": "Some of these results are doubtful; see the notes after them.", "structure": {"cell": {"a": 14.522, "b": 8.127, "c": 8.819, "beta": 127.95}, "sites": [["Bi", "8f", 0.185, 0.0611, 0.2232], ["Mn", "4e", 0, 0.4274, 0.25], ["F", "4a", 0, 0, 0], ["F", "8f", 0.0689, 0.2627, 0.2011], ["F", "8f", 0.0658, 0.4224, 0.705], ["F", "8f", 0.1314, 0.4135, 0.4989], ["F", "8f", 0.1724, 0.0046, 0.9565], ["F", "8f", 0.2443, 0.1983, 0.7844]], "relaxed_in": "r²SCAN+U (U = 1.7 eV on Mn)", "starting_structure": "a calculated one from the Alexandria database"}, "values": {"log_moment_slope_with_log_volume": -0.02, "hydrostatic_bulk_modulus_GPa": 57.1}, "ground_state": {"method": "r²SCAN+U", "program": "dft", "energy_above_hull_meV_per_atom": 34, "magnetic_order": "ferromagnetic", "kind_of_order_is_decided_in_this_method": false}, "notes_on_the_results": {"notes": ["With 2% less and more volume (steps of 0.02 in ln V), and the shape and atoms relaxed, in the same magnetic order, the pressure changes by +1.16 and −1.12 GPa, which is a bulk modulus of 57.1 GPa. Each 1% of volume changes a by 0.01%, b by 0.69% and c by 0.30%, and the angles too.", "The integral of the spin density's size, which is 0.24 μB per atom, changes by +0.04% when squeezed and by −0.02% when stretched, so d ln m/d ln V is −0.02. The net moment changes by +0.008 and −0.009 μB per formula unit.", "Its elastic constants didn't settle whether the structure is mechanically stable, and these results are for it with its symmetry kept.", "The remaining notes are on the crystal's structure and ground state.", "The crystal's relaxation moved far from the starting structure.", "The magnetic order is undecided, since the lowest states are too close to rank with confidence.", "The ground state's Fermi level lies about 1.1 eV below a gap of about 1.7 eV, with 2 holes between them for every 28 atoms.", "The crystal comes out as a metal with its U, which suits insulators: a U favours moments, and an order of charges or orbitals that would open a gap can be missed."]}, "run_times": {"this_property": ["r²SCAN+U relaxation in a fixed cell, 9 runs (28 atoms, 6×6×6 k-mesh, spin-polarised): from 1.9 min (2 steps) to 6.9 min (7 steps) on 16 vCPUs (Intel Xeon), summing to 39 min."]}}